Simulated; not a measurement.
{"step": "CH2CHCH2O* → CH2CHCHO* + H*", "face": "Cu(111)", "about": "Part of a network of reactions for the thermal atomic layer deposition of Cu on itself. The slab was cut from the crystal at rev-vdW-DF2's lattice (a = 3.608 Å), and is 6.2 Å thick, with its lowest 50% of atoms held. In rev-vdW-DF2's tests of this slab with Cl, CO and an adatom, a finer k-mesh than the energies' moved an energy of adsorption by up to 0.02 eV (1.4%), a wider cell (where the site was the same) by 0.03 eV (2.2%), and more held layers by 0.04 eV (3.0%), where the percentages are of those energies' mean size.", "method": "Plane-wave PAW DFT in our DFT code. rev-vdW-DF2 made the structures and vibrations, from starts that learned potentials proposed, and r²SCAN+rVV10, optB88-vdW and RPBE are single points on those structures. optB88-vdW is close kin to rev-vdW-DF2, so their agreement shows little, and RPBE has no dispersion, so it binds large fragments too weakly. A star marks what is adsorbed. Each fragment is alone in its cell on a clean face, where a film that grows is crowded and rough. Energies are electronic, with no zero-point energy unless they say so. The slab is Cu64, with its lowest 32 atoms held, in a cell of 0.90 nm² by 22.5 Å, with a dipole correction. Its k-mesh is 2×2 shifted for structures and 4×4 shifted for energies, which are extrapolated from a Gaussian smearing of 0.2 eV. Each energy had a search for lower electronic states. rev-vdW-DF2's also tested for a magnet, and the other methods have spin only where it found one. Wavenumbers are with the slab held still, so by the reduced mass the stretch of a bond to one of its atoms is too low, by up to about half where that atom is much the lighter. Reactants and products are each at their lowest found, and apart, from runs that aren't among those timed here. Atoms count as bonded within 1.22 times the sum of their covalent radii plus 0.1 Å, and hollows of different stacking aren't told apart.", "search": "The learned potential PET-MAD began 18 scans and 40 guesses with the bonds half made, and refined the lowest, which it also tried at 24 other places. Another learned potential climbed from 32 copies of the lowest tops. DFT tried 2 of the lowest paths, and a lower one may exist. Moves between sites and conformers are taken to be faster than the step. One calculator jumped between all these structures, which is the likely cause of any warning on its trajectory's energy.", "known_errors": ["Against 15 barriers of small molecules on Ru, Rh, Ir and NiAl, derived from measurements (three are those of functionals that match molecular beams, one of them RPBE), the mean absolute error was 0.41 eV (46% of the mean size) in rev-vdW-DF2, 0.50 (55%) in r²SCAN+rVV10, 0.35 (39%) in optB88-vdW and 0.16 (18%) in RPBE. On average rev-vdW-DF2 put the 7 from the gas 0.56 eV (77%) too low, the 5 splittings on the surface 0.29 eV (31%) too low and the 3 recombinations 0.28 eV (22%) too high. In rev-vdW-DF2, 29 differences between them of over 0.2 eV (0.87 on average) were 58% off, and 86% had the right sign. So rev-vdW-DF2 missed our pass mark (0.2 eV and 25%, with differences under 50% off and 85% right in sign). RPBE met it. Trends between faces are barely tested. No measured case had a halogen, a precursor or a large ligand, or was on Mo or a silicide.", "A random 162 steps were searched again on PET-MAD alone, about three times as hard and from another seed. In rev-vdW-DF2 its top was over 0.1 eV lower (about 14% of a typical barrier) in 24, and that much higher in 11. Only 10 of the lower ones were converged saddles that lead to the products, and those were at most 0.5 eV lower.", "As a test of the program alone, VASP made r²SCAN+rVV10 single points on the same structures for 1099 steps of smaller fragments without spin. Its barriers differed from our DFT code's by a mean 0.004 eV (0.6% of their mean size), and by at most 0.03."], "outcome": "The top is a saddle that was converged on DFT's forces, with a negative curvature along its mode. DFT relaxations from its two sides gave the structures before and after it. Those could stop at 0.05 eV/Å, so either may be a shelf and no true minimum.", "top_above_the_reactants_eV": {"rev-vdW-DF2": 0.88, "r²SCAN+rVV10": 0.86, "optB88-vdW": 0.99, "RPBE": 0.99, "range": "0.13 eV, 14% of their mean size (0.13 eV without RPBE)"}, "reaction_energy_eV": {"rev-vdW-DF2": 0.18, "r²SCAN+rVV10": 0.06, "optB88-vdW": 0.27, "RPBE": 0.28, "range": "0.22 eV, 111% of their mean size (0.21 eV without RPBE)", "signs": "agree"}, "rates": {"about": "By transition-state theory, at kT/h over the highest in free energy of the top and the two sides, with no tunnelling, diffusion or count of equivalent paths. Where two fragments meet, a constant is per site, and is to be multiplied by both coverages. The adsorbate's atoms vibrate harmonically on a rigid slab, with imaginary modes and those under 50 cm⁻¹ raised to that, which understates the entropy of what is loosely bound.", "°C": [200, 300, 400], "forward": {"rev-vdW-DF2_zero_point_change_to_the_top_eV": -0.19, "rev-vdW-DF2_prefactor_over_the_top_at_300_°C_per_s": "5.3e+12", "log10_rate_constant_per_s": {"rev-vdW-DF2": [5.3, 6.7, 7.6], "r²SCAN+rVV10": [5.6, 6.9, 7.8], "optB88-vdW": [4.2, 5.8, 6.9], "RPBE": [4.2, 5.8, 6.9], "range": [1.4, 1.1, 0.9], "range_without_RPBE": [1.4, 1.1, 0.9]}}, "backward": {"rev-vdW-DF2_zero_point_change_to_the_top_eV": -0.03, "rev-vdW-DF2_prefactor_over_the_top_at_300_°C_per_s": "1.1e+13", "log10_rate_constant_per_s": {"rev-vdW-DF2": [5.8, 7.1, 8.0], "r²SCAN+rVV10": [4.7, 6.2, 7.3], "optB88-vdW": [5.7, 7.0, 7.9], "RPBE": [5.8, 7.1, 8.0], "range": [1.1, 0.9, 0.7], "range_without_RPBE": [1.1, 0.9, 0.7]}}}, "in_rev-vdW-DF2": {"apart": {"CH2CHCH2O*": "O to 3 Cu", "CH2CHCHO*": "C to 1 Cu (×2); O to 2 Cu", "H*": "H to 3 Cu"}, "along_the_path": {"before": {"eV_against_the_top_on_the_structures_mesh": -0.78, "parting_C6–H7_Å": 1.1, "bonded": "O to 3 Cu"}, "top": {"eV_against_the_top_on_the_structures_mesh": 0.0, "parting_C6–H7_Å": 1.6, "bonded": "C to 1 Cu (×2); H to 1 Cu; O to 2 Cu"}, "after": {"eV_against_the_top_on_the_structures_mesh": -0.68, "parting_C6–H7_Å": 3.28, "bonded": "C to 2 Cu; C to 1 Cu; H to 3 Cu; O to 1 Cu"}}, "at_the_top": {"bonds_to_the_slab_Å": {"C1–Cu(s)": [2.17], "C6–Cu(s)": [2.32], "H7–Cu(s)": [1.64], "O9–Cu(s)": [2.07, 2.21]}, "own_bonds_Å": {"C1–H2": 1.09, "C1–H3": 1.09, "C1–C4": 1.39, "C4–H5": 1.09, "C4–C6": 1.47, "C6–H8": 1.1, "C6–O9": 1.33}, "bader_charge_e": -0.62, "bader_charges_e": {"C1": -0.13, "H2": 0.06, "H3": 0.05, "C4": -0.08, "H5": 0.05, "C6": 0.6, "H7": -0.13, "H8": 0.06, "O9": -1.1}, "work_function_eV": {"clean": 5.02, "with_it": 4.34}, "d_band_centre_of_the_bonded_atoms_when_clean_eV": -2.44, "largest_move_of_a_slab_atom_Å": 0.13, "wavenumbers_cm-1": "939i 78 90 116 176 246 283 302 484 619 668 694 824 876 919 994 1023 1170 1218 1303 1360 1440 1467 2917 3033 3042 3124", "structure_Å": "C1 0.00 0.00 2.26; H2 -0.86 0.66 2.34; H3 0.96 0.40 2.61; C4 -0.20 -1.38 2.26; H5 0.63 -2.04 2.53; C6 -1.52 -2.01 2.14; H7 -1.41 -3.32 1.24; H8 -1.73 -2.75 2.94; O9 -2.56 -1.29 1.72; Cu(s) 0.37 -0.16 0.13; Cu(s) -0.83 -2.46 -0.02; Cu(s) -3.54 -2.36 0.05; Cu(s) -2.25 -0.15 0.03"}}, "run_times": ["a search for a fragment's poses with the learned potential PET-MAD (73 atoms): 531 s on 16 vCPUs (AMD EPYC).", "a search for a step's saddles with the learned potential PET-MAD (73 atoms): 541 s on 16 vCPUs (Intel Xeon).", "rev-vdW-DF2 search for a saddle and its ends in our DFT code, with the learned potential PET-MAD choosing the steps (73 atoms): 2,236 s on 16 vCPUs (Intel Xeon).", "rev-vdW-DF2 relaxation of a slab in our DFT code (64 atoms): 33 s on 16 vCPUs (AMD EPYC).", "rev-vdW-DF2 single point on a slab in our DFT code, with a search for lower electronic states, 3 runs (64 to 73 atoms): 61 to 384 s each on 16 vCPUs (AMD EPYC, Intel Xeon).", "r²SCAN+rVV10 single point on a slab in our DFT code, with a search for lower electronic states, 2 runs (64 to 73 atoms): 156 to 575 s each on 16 vCPUs (AMD EPYC, Intel Xeon).", "optB88-vdW single point on a slab in our DFT code, with a search for lower electronic states, 2 runs (64 to 73 atoms): 47 to 51 s each on 16 vCPUs (AMD EPYC).", "RPBE single point on a slab in our DFT code, with a search for lower electronic states, 2 runs (64 to 73 atoms): 42 to 162 s each on 16 vCPUs (AMD EPYC, Intel Xeon).", "searches for saddles and their ends with a learned potential, and not DFT (73 atoms): 31 s on one shared H100.", "rev-vdW-DF2 force constants of an adsorbate by finite differences in our DFT code, 2 runs (73 atoms): 375 to 395 s each on 16 vCPUs (AMD EPYC)."]}